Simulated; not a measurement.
{"formula": "Ba2AcPaN4", "space_group": "P2/m", "property": "Bader charges", "method": {"name": "r²SCAN, with Bader's analysis of the density", "program": "our DFT code", "known_error": "In our tests on over 100 crystals, our DFT code's and VASP's mean charges of an element differed by 0.01 e in the median, and by about 0.3 e at most, in perchlorates, where our DFT code's match a calculation with all the electrons."}, "notes": ["A Bader charge is not an oxidation state: in a salt it's usually smaller, and in an alloy it also counts how the atoms share the space.", "Our own script averages the atoms' charges, and gives any maximum of the density on a bond between two like atoms of a non-metal or metalloid to those atoms.", "Electrons between the atoms, as in an electride, count as an atom's unless the density has a maximum there.", "The values leave out spin–orbit coupling.", "The remaining notes are on the crystal's structure and ground state.", "Few compounds of Pa have been made, so a missing competing phase is likelier than usual.", "DFT can miss strong correlation in the 5f bands of protactinium, so the real states at the Fermi level may be quite different."], "caution": "The crystal's structure or ground state is in some doubt; see the notes after the results.", "values": {"mean_charges_e": {"Ba": 1.33, "Ac": 1.95, "Pa": 2.47, "N": -1.77}, "mean_basin_volumes_Å3": {"Ba": 25.4, "Ac": 22.8, "Pa": 17.9, "N": 17.3}}, "structure": {"cell": {"a": 6.609, "b": 3.792, "c": 6.828, "beta": 110.24}, "sites": [["Ba", "1a", 0, 0, 0], ["Ba", "1e", 0.5, 0.5, 0], ["Ac", "1f", 0, 0.5, 0.5], ["Pa", "1g", 0.5, 0, 0.5], ["N", "2m", 0.2832, 0, 0.6882], ["N", "2n", 0.2837, 0.5, 0.2994]], "relaxed_in": "r²SCAN", "starting_structure": "a calculated one from the Alexandria database"}, "ground_state": {"method": "r²SCAN", "program": "our DFT code", "energy_above_hull_meV_per_atom": 28, "magnetic_order": "none"}, "notes_on_the_results": {"notes": ["The remaining notes are on the crystal's structure and ground state.", "The ground state's bands, in r²SCAN, touch or overlap only slightly, and that functional can close a real gap."]}, "run_times": {"this_property": ["Our DFT code, r²SCAN single point with Bader charges (8 atoms, 560 k-points): 27 s on 16 vCPUs (Intel Xeon)."]}}